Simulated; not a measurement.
{"title": "Selective deposition: binding and first reactions of InMe₃ [trimethylindium] on amorphous HfO₂ with 6.7 OH per nm²", "notation": "A star marks what is bound to the surface. Me is methyl.", "series": [{"series": "Selective deposition: InMe₃ [trimethylindium] on each surface", "what_changes": "the surface"}, {"series": "Selective deposition: each precursor on amorphous HfO₂ with 6.7 OH per nm²", "what_changes": "the precursor"}], "method": {"slab": "The slab was cut from a glass that the learned potential PET-MAD-S 1.6 quenched from the melt, and that r²SCAN+rVV10 relaxed to zero stress. Its lower part is held, and carries three split water molecules. That potential placed the water, and annealed the slab, and r²SCAN+rVV10 then chose among several forms. For this record DFT relaxed all but the 49 held atoms of the slab's 105 (Hf₂₈H₁₄O₆₃), in a periodic cell of 11.05 by 10.82 Å at 92° (1.19 nm²) that is 32.5 Å high.", "dft": "Plane-wave PAW DFT, with a cutoff of 540 eV (around which the plane waves fade out), the Γ point alone, Gaussian smearing of 0.01 eV and a dipole correction. Each gas is one molecule in a box, at the same cutoff. Structures were converged on r²SCAN+rVV10's own forces, to 0.03 eV/Å unless a doubt says otherwise, by our optimiser, in which a learned potential only chooses the next point. Each energy is then a single point with a search for lower electronic states, magnetic ones included. The values in HSE06-D3(BJ), optB88-vdW, rev-vdW-DF2 and ωB97M-V are such single points on r²SCAN+rVV10's structures, and not those methods' own minima or saddles.", "search_for_poses": "Poses of the whole molecule were proposed by the learned potential PET-MAD-S 1.6.0 and another learned potential, from 240 starts and by brief heating. DFT relaxed 7 of the lowest. The bound state is the lowest that stayed whole, of those and of the reactions' own starts, and a lower one may exist.", "search_for_reactions": "The sorts of reaction were chosen by rule, from the molecule's groups and the face's sites. Each was searched with the potential PET-MAD (PET-MAD-S 1.6, learned from r²SCAN without spin), with D3(BJ) added, from many docked starts at a few sites of each kind and from the lowest poses, by climbing from half-made bonds and by driving them. A second search with a learned potential proposed further paths. DFT followed the likeliest paths of the likeliest sorts, going by their tops and by how firmly their products are held. A product is its own path's, and a lower one may lie at another site. A saddle has a negative curvature in DFT, and was followed down on both sides. No barrier was searched for between the gas, the bound state and a path's own start. A lower path, or another reaction altogether, may exist.", "warnings": "The optimiser's points go through the program's interface for dynamics, which can warn of a trajectory's energy whenever the search jumps to an unrelated structure. A real change of electronic state at a given structure shows against its single point, and is then listed as a doubt.", "states": "All of these are r²SCAN+rVV10's, unless a key names another method. An atom's number is its place in the cell, and a bonded neighbour is any atom within about 1.3 times the sum of the covalent radii, which at a saddle can be a mere contact. Energies count from the surface before the step, with any arriving gas far away. An imaginary wavenumber is from DFT's curvature along a direction that the optimiser's model gave, so its size is a lower limit. A slab's gap and edges are those of the whole thin slab at its k-points, surface states and underside included, so they aren't the material's own. Where a molecule has no bound empty level, its LUMO is a state of its box. The dipole is the whole cell's, and is positive where its positive end is on top. Lists of vibrations hold the other atoms still, and so can give a smaller imaginary one. Positions are those of the molecule and the atoms that hold it, with the vacuum along +z."}, "known_errors": ["This method's transition states missed our check against measurements: r²SCAN+rVV10 put 18 of 19, mostly of small molecules on silicon and metals, lower against the gas than experiments do, and was off by 0.38 eV on average (76% of their mean size, or 3.7 decades in a rate at 250 °C), and rev-vdW-DF2 by 0.30 eV (59%). A second check judged r²SCAN+rVV10's mean errors by pass marks that we fixed beforehand. Its measurements are mostly of small molecules, and its desorptions mostly of weakly bound ones, near 200 K. The 55 free-energy barriers to desorption from metals were 22% off, mostly too high, which passes, but is no better than guessing one value for all (rev-vdW-DF2 was 30% off, mostly too low, and misses). Without Au and Ag r²SCAN+rVV10's error is 32%, which would miss. The 31 on bare oxides and graphite were 18% off, which passes (rev-vdW-DF2 was 29% off, and misses). The 20 prefactors of desorption were 1.5 decades off, mostly too high, which only just passes, but is no better than guessing one value for all. The 16 free-energy barriers to a first reaction on metals were 26% off, mostly too low, which misses (rev-vdW-DF2 was 26% off, mostly too low, and misses). The 14 free-energy barriers to a layer's decomposition on metals were 51% off, mostly too high, which misses, and is no better than guessing one value for all (rev-vdW-DF2 was 50% off, and misses). The worst was four times too high, in a perfect layer that left its fragments no free site, and 3 more layers gave no value. The 10 chances that a precursor reacts at a collision were 4.2 decades off, too high in 8, which misses, and is no better than guessing one value for all (rev-vdW-DF2 was 4.0 decades off, too high in 8, and misses). About half of those references are our estimates from the dose that saturates a face, whereas the calculation is for its best site. The 12 chances that H₂ or CH₄ reacts at a collision with a metal were 1.6 decades off, too high in 12, which passes (rev-vdW-DF2 was 1.0 decades off, too high in 10, and passes). The 43 full layers' densities were 27% off, which misses. On metals the outcome was right for 42 of 43 molecules that react on heating, and 18 of 27 that leave whole, which misses. Another 5 of its slowest cases hadn't ended. No rate was checked for a precursor of Mo, Ru or Hf, on a native oxide, or for any precursor on a layer.", "In r²SCAN+rVV10, 39 bound states moved by 0.02 eV on average (1% of the binding), and by 0.2 eV at most. The tops of 34 fastest reactions moved by 0.11 eV (11% of the barrier): four were lower by 0.1 to 0.5 eV, and three were higher, the worst by 0.8 and 1.2 eV. Once a slower reaction's top fell by 0.5 eV, which made it the fastest. Both searches share their potentials and their rules for sites, so they can miss the same path.", "Outside the rates, energies are electronic ones, extrapolated to no smearing, with no zero-point, thermal or entropy terms and no spin–orbit coupling. They hold for this slab and coverage, and the slab's size wasn't varied for this case.", "The face is one ideal slab, without steps, defects or impurities other than any that its description names, and it carries one such molecule in each cell.", "These are calculated steps on ideal slabs, and no forecast of whether or where a film grows, even where the methods agree. A rule that we built on such steps called 22 of 50 published cases of selective deposition rightly (44%), where always saying “no selectivity” gets 25."], "doubts": ["This is one patch of 1.2 nm² of one glass, whose sites differ from each other and from other patches'."], "binding": {"value": {"quantity": "adsorption energy, which is negative where it binds. With its sign turned it's the barrier to desorption, if none lies in the way of adsorption", "eV": {"r²SCAN+rVV10": -1.26, "HSE06-D3(BJ)": -1.37, "optB88-vdW": -1.16, "rev-vdW-DF2": -0.95, "ωB97M-V": -1.26}, "agreement": "The slab's 5 methods with dispersion agree on the sign, and span 0.42 eV, or 33% of r²SCAN+rVV10's value."}, "relaxed_poses_above_the_lowest_in_r²SCAN+rVV10_eV": "0.00, 0.00, 0.04, 0.05, 0.09, 0.28, 0.32. These are the relaxations' own energies, before any search for a lower magnetic state.", "held_by": "1 bond between its In and the face's O", "shortest_distances_Å": {"its In to the face's O": 2.34}, "states": {"the surface alone": {"bonded_neighbours_Å": {"O83": "Hf84 2.10, Hf69 2.18, Hf64 2.22", "Hf84": "O68 2.04, O81 2.08, O94 2.10, O83 2.10, O54 2.12, O78 2.16"}, "bader_charges_e": {"O83": -1.36, "Hf84": 2.73}, "gap_eV": {"r²SCAN+rVV10": 4.29, "HSE06-D3(BJ)": 5.31}, "band_edges_from_the_vacuum_eV": {"r²SCAN+rVV10": {"highest_filled": -5.69, "lowest_empty": -1.4}, "HSE06-D3(BJ)": {"highest_filled": -6.39, "lowest_empty": -1.07}}, "dipole_e_Å": 0.45}, "the free molecule": {"bonded_neighbours_Å": {"In106": "C107 2.17, C111 2.17, C115 2.17"}, "bader_charges_e": {"In106": 1.23}, "homo_lumo_gap_eV": {"r²SCAN+rVV10": 4.75, "HSE06-D3(BJ)": 5.39}}, "the bound molecule": {"bonded_neighbours_Å": {"O83": "Hf84 2.17, Hf69 2.27, Hf64 2.30, In106 2.34", "Hf84": "O81 2.03, O68 2.04, O94 2.08, O54 2.11, O78 2.16, O83 2.17", "In106": "C115 2.18, C111 2.19, C107 2.23, O83 2.34"}, "bader_charges_e": {"O83": -1.39, "Hf84": 2.72, "In106": 1.31, "sum over the atoms from the gas": -0.05}, "gap_eV": {"r²SCAN+rVV10": 3.87, "HSE06-D3(BJ)": 4.78}, "dipole_e_Å": 0.12}}, "vibrations": {"method": "r²SCAN+rVV10, harmonic, with imaginary wavenumbers written as negative", "moving_atoms": "C3H9InO", "zero_point_energy_less_the_reactants_eV": 0.05, "wavenumbers_per_cm": [3114, 3114, 3099, 3092, 3084, 3064, 3013, 3009, 2981, 1474, 1468, 1456, 1454, 1451, 1444, 1176, 1166, 1154, 711, 705, 689, 649, 612, 593, 490, 483, 461, 432, 401, 325, 242, 198, 184, 158, 145, 136, 111, 99, 90, 57, 39, 30]}, "positions_Å": "O54 0.68 -3.93 13.93; Hf64 2.58 -0.70 14.75; O68 3.29 -2.69 14.24; Hf69 -0.62 -2.22 14.73; O78 1.05 -5.79 15.80; O81 3.52 -5.59 15.04; O83 1.29 -2.19 15.95; Hf84 2.24 -4.05 15.35; O94 3.20 -4.33 17.17; In106 0.98 -1.83 18.24; C107 2.97 -2.15 19.20; H108 3.83 -2.01 18.54; H109 3.05 -3.10 19.74; H110 3.04 -1.37 19.97; C111 0.48 0.31 18.25; H112 0.67 0.78 17.29; H113 1.03 0.84 19.03; H114 -0.59 0.41 18.46; C115 -0.47 -3.40 18.61; H116 -0.51 -3.58 19.69; H117 -1.48 -3.14 18.27; H118 -0.17 -4.33 18.12"}, "reactions": [{"sort": "exchange of its Me with the face's O–H", "equation": "O–H* + InMe₃ → O–InMe₂* + CH₄", "reacting_bonds": {"where_the_path's_search_began": "at an O atom bonded to three Hf, with the proton of a neighbour, an OH bonded to two Hf", "bonds_to_form": ["H95–C107", "In106–O83"], "bonds_to_break": ["O94–H95", "In106–C107"]}, "outcome": "One saddle was found on the path.", "values": [{"quantity": "barrier, from the bound molecule to the highest saddle", "eV": {"r²SCAN+rVV10": 0.43, "HSE06-D3(BJ)": 0.54, "optB88-vdW": 0.42, "rev-vdW-DF2": 0.4, "ωB97M-V": 0.67}, "agreement": "The slab's 5 methods with dispersion span 0.27 eV, or 63% of r²SCAN+rVV10's value."}, {"quantity": "energy of the highest saddle, from the reactants apart", "eV": {"r²SCAN+rVV10": -0.82, "HSE06-D3(BJ)": -0.84, "optB88-vdW": -0.74, "rev-vdW-DF2": -0.56, "ωB97M-V": -0.59}, "agreement": "The slab's 5 methods with dispersion agree on the sign, and span 0.28 eV, or 34% of r²SCAN+rVV10's value."}, {"quantity": "reaction energy with all the products on the surface, from the reactants apart", "eV": {"r²SCAN+rVV10": -2.03, "HSE06-D3(BJ)": -2.04, "optB88-vdW": -1.99, "rev-vdW-DF2": -1.76, "ωB97M-V": -1.92}, "agreement": "The slab's 5 methods with dispersion agree on the sign, and span 0.28 eV, or 14% of r²SCAN+rVV10's value."}, {"quantity": "reaction energy with the by-product in the gas, from the reactants apart", "eV": {"r²SCAN+rVV10": -1.91, "HSE06-D3(BJ)": -1.91, "optB88-vdW": -1.85, "rev-vdW-DF2": -1.68, "ωB97M-V": -1.8}, "agreement": "The slab's 5 methods with dispersion agree on the sign, and span 0.23 eV, or 12% of r²SCAN+rVV10's value."}, {"quantity": "desorption energy of the by-product, which includes the surface's relaxation afterwards, with no barrier searched for", "eV": {"r²SCAN+rVV10": 0.12, "HSE06-D3(BJ)": 0.13, "optB88-vdW": 0.14, "rev-vdW-DF2": 0.08, "ωB97M-V": 0.12}, "agreement": "The slab's 5 methods with dispersion agree on the sign, and span 0.06 eV, or 50% of r²SCAN+rVV10's value."}], "states": [{"state": "the path's start", "is": "a minimum", "energy_eV": -1.26, "lengths_Å": {"H95–C107": 2.03, "In106–O83": 2.34, "O94–H95": 0.97, "In106–C107": 2.23}, "bonded_neighbours_Å": {"O83": "Hf84 2.17, Hf69 2.28, Hf64 2.30, In106 2.34", "O94": "H95 0.97, Hf84 2.08, Hf55 2.18", "H95": "O94 0.97", "In106": "C115 2.17, C111 2.19, C107 2.23, O83 2.34", "C107": "H110 1.09, H108 1.09, H109 1.10, In106 2.23"}, "bader_charges_e": {"O83": -1.39, "O94": -1.32, "H95": 0.62, "In106": 1.31, "C107": -0.42, "sum over the atoms from the gas": -0.05}, "gap_eV": {"r²SCAN+rVV10": 3.89, "HSE06-D3(BJ)": 4.8}, "dipole_e_Å": 0.14}, {"state": "the saddle", "is": "a saddle", "energy_eV": -0.83, "lengths_Å": {"H95–C107": 1.4, "In106–O83": 2.2, "O94–H95": 1.23, "In106–C107": 2.45}, "angles_deg": {"O94–H95–C107": 165, "In106–C107–H95": 71, "C107–In106–O83": 106}, "imaginary_wavenumber_per_cm": 1109, "bonded_neighbours_Å": {"O83": "In106 2.20, Hf84 2.22, Hf69 2.29, Hf64 2.32", "O94": "H95 1.23, Hf84 2.02, Hf55 2.11", "H95": "O94 1.23, C107 1.40", "In106": "C115 2.16, C111 2.17, C107 2.45, O83 2.20", "C107": "H109 1.09, H108 1.10, H110 1.10, H95 1.40, In106 2.45"}, "bader_charges_e": {"O83": -1.39, "O94": -1.31, "H95": 0.47, "In106": 1.39, "C107": -0.43}, "gap_eV": {"r²SCAN+rVV10": 4.33, "HSE06-D3(BJ)": 5.31}, "dipole_e_Å": 0.31, "other_bonds_since_the_reactants": "O51–Hf55 parted"}, {"state": "the path's end", "is": "a minimum", "energy_eV": -2.03, "lengths_Å": {"H95–C107": 1.09, "In106–O83": 2.24, "O94–H95": 3.73, "In106–C107": 4.97}, "bonded_neighbours_Å": {"O83": "Hf84 2.24, Hf69 2.28, Hf64 2.34, In106 2.24", "O94": "Hf84 2.03, Hf55 2.12, In106 2.22", "H95": "C107 1.09", "In106": "C111 2.16, C115 2.16, O94 2.22, O83 2.24", "C107": "H108 1.09, H110 1.09, H109 1.09, H95 1.09"}, "bader_charges_e": {"O83": -1.39, "O94": -1.33, "H95": -0.01, "In106": 1.44, "C107": 0.0}, "gap_eV": {"r²SCAN+rVV10": 4.33, "HSE06-D3(BJ)": 5.32}, "dipole_e_Å": 0.38, "other_bonds_since_the_reactants": "O94–In106 formed, and O51–Hf55 parted"}, {"state": "the surface after the step", "is": "a minimum", "lengths_Å": {"In106–O83": 2.25}, "bonded_neighbours_Å": {"O83": "Hf84 2.24, Hf69 2.30, Hf64 2.32, In106 2.25", "O94": "Hf84 2.02, Hf55 2.12, In106 2.20", "In106": "C115 2.15, C111 2.16, O94 2.20, O83 2.25"}, "bader_charges_e": {"O83": -1.39, "O94": -1.33, "In106": 1.44}, "gap_eV": {"r²SCAN+rVV10": 4.33, "HSE06-D3(BJ)": 5.31}, "band_edges_from_the_vacuum_eV": {"r²SCAN+rVV10": {"highest_filled": -5.89, "lowest_empty": -1.57}, "HSE06-D3(BJ)": {"highest_filled": -6.6, "lowest_empty": -1.28}}, "dipole_e_Å": 0.36, "other_bonds_since_the_reactants": "O94–In106 formed, and O51–Hf55 parted"}, {"state": "the leaving gas", "is": "a molecule of CH₄", "lengths_Å": {"H95–C107": 1.09}, "bonded_neighbours_Å": {"H95": "C107 1.09", "C107": "H108 1.09, H95 1.09, H109 1.09, H110 1.09"}, "bader_charges_e": {"H95": -0.01, "C107": 0.02}, "homo_lumo_gap_eV": {"r²SCAN+rVV10": 9.74, "HSE06-D3(BJ)": 10.18}}], "vibrations_at_its_top": {"method": "r²SCAN+rVV10, harmonic, with imaginary wavenumbers written as negative", "moving_atoms": "C3H10InO2", "zero_point_energy_less_the_reactants_eV": -0.05, "wavenumbers_per_cm": [3128, 3123, 3111, 3099, 3087, 3051, 3027, 3010, 2989, 1520, 1488, 1467, 1459, 1455, 1447, 1447, 1225, 1181, 1178, 1172, 782, 731, 727, 682, 670, 648, 560, 520, 513, 483, 472, 392, 337, 323, 292, 209, 169, 166, 155, 144, 135, 116, 111, 109, 72, 46, 43, -1113]}, "positions_Å": {"the saddle": "Hf55 4.16 4.94 16.91; Hf64 2.29 10.11 14.73; Hf69 -0.93 8.59 14.71; O83 0.99 8.63 15.95; Hf84 1.98 6.74 15.34; O94 2.85 6.58 17.16; H95 2.78 7.48 17.99; In106 0.78 8.78 18.14; C107 3.02 8.38 19.04; H108 4.04 8.54 18.66; H109 3.04 7.69 19.89; H110 2.76 9.36 19.46; C111 0.44 10.90 18.46; H112 0.33 11.40 17.50; H113 1.23 11.38 19.04; H114 -0.49 11.02 19.02; C115 -0.33 7.02 18.69; H116 -0.16 6.79 19.74; H117 -1.40 7.16 18.52; H118 0.01 6.18 18.08", "the surface after the step": "Hf55 4.12 5.00 16.94; Hf64 2.29 10.10 14.75; Hf69 -0.92 8.59 14.74; O83 1.02 8.61 15.98; Hf84 2.00 6.71 15.28; O94 2.74 6.59 17.16; In106 1.36 8.01 18.12; C111 2.60 9.33 19.30; H112 2.17 10.32 19.42; H113 3.59 9.42 18.85; H114 2.70 8.89 20.30; C115 -0.39 6.87 18.62; H116 -0.38 6.61 19.68; H117 -1.30 7.43 18.40; H118 -0.40 5.96 18.02"}}, {"sort": "scission of its In–Me bond", "equation": "InMe₃ → InMe₂* + Me*", "reacting_bonds": {"where_the_path's_search_began": "with the molecule's In brought to an OH bonded to one Hf, and its C to a Hf atom bonded to six O", "bonds_to_form": ["In106–O100", "C115–Hf73"], "bonds_to_break": ["In106–C115"]}, "outcome": "One saddle was found on the path.", "doubts": ["Some of these results are doubtful; see the notes after them."], "values": [{"quantity": "barrier, from the bound molecule to the highest saddle", "eV": {"r²SCAN+rVV10": 0.33, "HSE06-D3(BJ)": 0.46, "optB88-vdW": 0.4, "rev-vdW-DF2": 0.4, "ωB97M-V": 0.39}, "agreement": "The slab's 5 methods with dispersion span 0.13 eV, or 39% of r²SCAN+rVV10's value."}, {"quantity": "energy of the highest saddle, from the reactants apart", "eV": {"r²SCAN+rVV10": -0.93, "HSE06-D3(BJ)": -0.91, "optB88-vdW": -0.76, "rev-vdW-DF2": -0.55, "ωB97M-V": -0.87}, "agreement": "The slab's 5 methods with dispersion agree on the sign, and span 0.38 eV, or 41% of r²SCAN+rVV10's value."}, {"quantity": "reaction energy with all the products on the surface, from the reactants apart", "eV": {"r²SCAN+rVV10": -1.05, "HSE06-D3(BJ)": -1.04, "optB88-vdW": -0.88, "rev-vdW-DF2": -0.66, "ωB97M-V": -0.99}, "agreement": "The slab's 5 methods with dispersion agree on the sign, and span 0.39 eV, or 37% of r²SCAN+rVV10's value."}], "notes": ["In the potential, 1 of the 25 paths that were found reached the product with no saddle."], "states": [{"state": "the saddle", "is": "a saddle", "energy_eV": -0.93, "lengths_Å": {"In106–O100": 2.31, "C115–Hf73": 2.51, "In106–C115": 2.43}, "angles_deg": {"C115–In106–O100": 134, "In106–C115–Hf73": 85}, "imaginary_wavenumber_per_cm": 25, "bonded_neighbours_Å": {"Hf73": "O59 2.02, O63 2.07, O76 2.08, O77 2.17, O66 2.22, O67 2.29, H118 2.34, C115 2.51", "O100": "H101 0.98, Hf71 2.07, In106 2.31", "In106": "C111 2.16, C107 2.17, C115 2.43, O100 2.31", "C115": "H117 1.09, H116 1.10, H118 1.11, In106 2.43, Hf73 2.51"}, "bader_charges_e": {"Hf73": 2.67, "O100": -1.31, "In106": 1.41, "C115": -0.51, "sum over the atoms from the gas": 0.03}, "gap_eV": {"r²SCAN+rVV10": 4.08, "HSE06-D3(BJ)": 4.83}, "dipole_e_Å": 0.39, "other_bonds_since_the_reactants": "Hf73–H118 formed"}, {"state": "the path's end", "is": "a minimum", "energy_eV": -1.05, "lengths_Å": {"In106–O100": 2.18, "C115–Hf73": 2.34, "In106–C115": 3.38}, "bonded_neighbours_Å": {"Hf73": "O63 2.05, O76 2.05, O59 2.09, O77 2.21, O66 2.26, O67 2.38, C115 2.34", "O100": "H101 0.99, Hf71 2.08, In106 2.18", "In106": "C107 2.14, C111 2.15, O100 2.18, O77 2.28", "C115": "H117 1.10, H118 1.10, H116 1.10, Hf73 2.34"}, "bader_charges_e": {"Hf73": 2.64, "O100": -1.32, "In106": 1.44, "C115": -0.47, "sum over the atoms from the gas": 0.08}, "gap_eV": {"r²SCAN+rVV10": 3.93, "HSE06-D3(BJ)": 4.72}, "dipole_e_Å": 0.52, "other_bonds_since_the_reactants": "O77–In106 formed"}], "notes_on_the_results": {"doubts": ["At the saddle none of the step's own bonds is clearly forming or breaking: each is either well beyond a bond's length or little changed by the unstable mode, in which H108 moves most. So it's either a very loose saddle or that of another motion on the way, such as a group's turning. Values that rest on it are this path's, and a better path may lie lower."]}}], "rates": {"about": "Rates are by transition-state theory, from each named method's energies on r²SCAN+rVV10's structures, with a value for each temperature. The spread is the range of the methods' logarithms. rev-vdW-DF2 and optB88-vdW are close kin, so their agreement shows little. Gases are ideal, with their translation, rigid rotation, symmetry number and spin. Calculated vibrations are r²SCAN+rVV10's harmonic ones, of the whole molecule and of the surface's light atoms that it engages. A small imaginary one counts as real, and any under 50 cm⁻¹ is raised to that. Estimated vibrations come from a rule of ours, which turns a gas's rigid motions into soft vibrations and is fitted to calculated ones, so their prefactors are only typical ones. On 919 calculated states, most of them outside that fit, it misses the free energy's thermal part by 12% on average (about 13-fold in a rate at 280 °C), and by far more with bulky ligands, so it's shifted to match a like calculated state where there is one. Every site is taken to cover 0.2 nm², to match the calculated one, to ignore its neighbours and to trap each molecule that strikes it while it's empty. Desorption follows from that by detailed balance. “At once” marks a constant over kT/h, about 10¹³ s⁻¹, where this theory fails and no spread is given. A reaction's rate is how fast an unreacted site is converted for good, if that were its only reaction. A product can fall back until its by-product leaves, or until a further step uses it up, which is assumed to take a second. Only the time that a site spends unreacted is counted, so a rate can exceed that step's. The rate includes the wait for a molecule, so it can't exceed the collisions, and methods that all reach that limit may still differ on the barrier. Tunnelling, other conformers and a weakly bound molecule's free gliding are left out, so the spread isn't the whole error. These are single steps on an ideal face, and not rates of growth.", "celsius": [150, 250, 350, 450], "gas_pressure_Pa": 10, "log10_collisions_with_a_site_per_second": [4.3, 4.3, 4.2, 4.2], "the_whole_molecule": {"vibrations": "calculated", "entropy_of_adsorption_J_per_mol_K_at_250_C_and_1_bar": -196, "desorption": {"log10_prefactor_per_second_at_250_C": 18.3, "arrhenius_activation_energy_eV_at_250_C": {"r²SCAN+rVV10": 1.16, "rev-vdW-DF2": 0.85, "optB88-vdW": 1.06, "HSE06-D3(BJ)": 1.27, "ωB97M-V": 1.15}, "log10_rate_constant_per_second": {"r²SCAN+rVV10": [4.5, 7.1, 8.9, 10.2], "rev-vdW-DF2": [8.1, 10.1, 11.4, 12.3], "optB88-vdW": [5.7, 8.1, 9.7, 10.9], "HSE06-D3(BJ)": [3.1, 6.0, 8.0, 9.4], "ωB97M-V": [4.5, 7.2, 8.9, 10.2], "spread": [5.0, 4.1, 3.4, 2.9]}}, "log10_share_of_sites_taken_if_it_did_not_react": {"r²SCAN+rVV10": [-0.4, -2.9, -4.7, -6.0], "rev-vdW-DF2": [-3.8, -5.8, -7.2, -8.1], "optB88-vdW": [-1.4, -3.8, -5.5, -6.7], "HSE06-D3(BJ)": [0.0, -1.8, -3.8, -5.2], "ωB97M-V": [-0.4, -2.9, -4.7, -6.0], "spread": [3.8, 4.0, 3.4, 2.9]}}, "reactions": [{"equation": "O–H* + InMe₃ → O–InMe₂* + CH₄", "vibrations": "calculated", "over_its_transition_state_from_the_bound_molecule": {"log10_prefactor_per_second_at_250_C": 12.5, "arrhenius_activation_energy_eV_at_250_C": {"r²SCAN+rVV10": 0.33, "rev-vdW-DF2": 0.29, "optB88-vdW": 0.32, "HSE06-D3(BJ)": 0.43, "ωB97M-V": 0.56}, "log10_rate_constant_per_second": {"r²SCAN+rVV10": [8.6, 9.4, 9.9, 10.2], "rev-vdW-DF2": [9.1, 9.7, 10.2, 10.5], "optB88-vdW": [8.8, 9.5, 10.0, 10.3], "HSE06-D3(BJ)": [7.4, 8.4, 9.1, 9.5], "ωB97M-V": [5.9, 7.1, 8.0, 8.6], "spread": [3.2, 2.6, 2.2, 1.9]}}, "log10_reverse_rate_constant_per_second": {"r²SCAN+rVV10": [-2.0, 0.4, 2.1, 3.3], "rev-vdW-DF2": [-1.9, 0.5, 2.1, 3.3], "optB88-vdW": [-2.5, 0.0, 1.7, 3.0], "HSE06-D3(BJ)": [-1.9, 0.5, 2.2, 3.3], "ωB97M-V": [-3.4, -0.7, 1.1, 2.4], "spread": [1.5, 1.2, 1.1, 0.9]}, "desorption_of_its_by_product": {"log10_prefactor_per_second_at_250_C": 12.9, "arrhenius_activation_energy_eV_at_250_C": {"r²SCAN+rVV10": 0.01, "optB88-vdW": 0.03, "HSE06-D3(BJ)": 0.02, "ωB97M-V": 0.01}, "log10_rate_constant_per_second": {"r²SCAN+rVV10": [12.8, 12.8, 12.8, 12.8], "rev-vdW-DF2": ["at once", "at once", "at once", 13.1], "optB88-vdW": [12.6, 12.6, 12.7, 12.7], "HSE06-D3(BJ)": [12.6, 12.7, 12.7, 12.7], "ωB97M-V": [12.8, 12.8, 12.8, 12.8], "spread": [null, null, null, 0.4]}}, "log10_chance_that_a_colliding_molecule_reacts_before_it_leaves": {"r²SCAN+rVV10": [0.0, 0.0, 0.0, -0.3], "rev-vdW-DF2": [0.0, -0.5, -1.2, -1.8], "optB88-vdW": [0.0, 0.0, -0.2, -0.6], "HSE06-D3(BJ)": [0.0, 0.0, 0.0, -0.2], "ωB97M-V": [0.0, -0.3, -1.0, -1.6], "spread": [0.0, 0.5, 1.2, 1.6]}, "log10_rate_per_site_per_second_if_it_were_the_only_reaction": {"r²SCAN+rVV10": [4.3, 4.3, 4.2, 3.9], "rev-vdW-DF2": [4.3, 3.8, 3.0, 2.4], "optB88-vdW": [4.3, 4.2, 4.0, 3.5], "HSE06-D3(BJ)": [4.3, 4.3, 4.2, 4.0], "ωB97M-V": [4.3, 3.9, 3.2, 2.6], "spread": [0.0, 0.5, 1.2, 1.6]}}, {"equation": "InMe₃ → InMe₂* + Me*", "note": "By r²SCAN+rVV10 at 150 °C its product mostly falls back, so its rate rests on the assumed further step, and would be higher if that is quicker.", "vibrations": "calculated and estimated", "over_its_transition_state_from_the_bound_molecule": {"log10_prefactor_per_second_at_250_C": 12.5, "log10_rate_constant_per_second": {"r²SCAN+rVV10": [9.2, 9.8, 10.3, 10.6], "rev-vdW-DF2": [8.3, 9.1, 9.7, 10.1], "optB88-vdW": [8.4, 9.2, 9.7, 10.1], "HSE06-D3(BJ)": [7.6, 8.6, 9.2, 9.7], "ωB97M-V": [8.5, 9.3, 9.8, 10.2], "spread": [1.6, 1.2, 1.1, 0.9]}}, "log10_rate_per_site_per_second_if_it_were_the_only_reaction": {"r²SCAN+rVV10": [-2.4, -4.6, -6.2, -7.4], "rev-vdW-DF2": [-6.8, -8.3, -9.4, -10.1], "optB88-vdW": [-4.2, -6.2, -7.6, -8.6], "HSE06-D3(BJ)": [-3.5, -4.7, -6.3, -7.5], "ωB97M-V": [-3.0, -5.1, -6.7, -7.8], "spread": [4.4, 3.7, 3.2, 2.7]}}]}, "run_times": ["placing of the adsorbate's starts, by geometry alone: 4 s on 4 vCPUs (AMD EPYC).", "relaxations with a learned potential, and not DFT, 2 runs (118 atoms): 2 to 43 s each on one shared H100.", "anneals by molecular dynamics, and relaxations with a learned potential, and not DFT, 3 runs (113 to 118 atoms): 18 to 68 s each on one shared H100.", "search for poses with the learned potential PET-MAD-S 1.6.0 and D3 (118 atoms): 1,049 s on 16 vCPUs (Intel Xeon).", "r²SCAN+rVV10 relaxation, with the learned potential PET-MAD choosing the steps, 14 runs (105 to 118 atoms): 46 to 228 s each on 16 vCPUs (AMD EPYC, Intel Xeon).", "r²SCAN+rVV10 single point, with a search for lower electronic states, 14 runs (105 to 118 atoms): 84 to 468 s each on 16 vCPUs (AMD EPYC, Intel Xeon).", "r²SCAN+rVV10 relaxation of a molecule in the DFT code, with the learned potential PET-MAD choosing the steps, 2 runs (5 to 13 atoms): 17 to 23 s each on 8 vCPUs (AMD EPYC).", "r²SCAN+rVV10 single point of a molecule in the DFT code, with a search for lower electronic states, 2 runs (5 to 13 atoms): 43 to 53 s each on 8 vCPUs (Intel Xeon).", "search for the step's paths with the learned potential PET-MAD and D3(BJ), 2 runs (118 atoms): 3,567 to 4,850 s each on 16 vCPUs (AMD EPYC).", "first guesses at the step's saddles with the learned potential PET-MAD and D3(BJ), 2 runs (118 atoms): 344 to 423 s each on 16 vCPUs (AMD EPYC, Intel Xeon).", "searches for saddles and their ends with a learned potential, and not DFT, 6 runs (118 atoms): 37 to 306 s each on one shared H100.", "turning groups about their bonds, with no energies, 2 runs: 3 s each on 4 vCPUs (AMD EPYC).", "checks of the proposed structures with the learned potential PET-MAD and D3(BJ), 2 runs (118 atoms): 236 to 268 s each on 8 vCPUs (Intel Xeon).", "r²SCAN+rVV10 search for saddles and their ends in the DFT code, with the learned potential PET-MAD choosing the steps, 2 runs (118 atoms): 1,148 to 1,750 s each on 32 vCPUs (Intel Xeon).", "rev-vdW-DF2 single point of a molecule in the DFT code, with a search for lower electronic states, 2 runs (5 to 13 atoms): 22 to 48 s each on 8 vCPUs (AMD EPYC, Intel Xeon).", "optB88-vdW single point of a molecule in the DFT code, with a search for lower electronic states, 2 runs (5 to 13 atoms): 29 to 45 s each on 8 vCPUs (AMD EPYC, Intel Xeon).", "HSE06-D3(BJ) single point of a molecule in the DFT code, with a search for lower electronic states, 2 runs (5 to 13 atoms): 38 to 40 s each on 8 vCPUs (AMD EPYC, Intel Xeon).", "ωB97M-V single point of a molecule in the DFT code, with a search for lower electronic states, 2 runs (5 to 13 atoms): 67 to 123 s each on 8 vCPUs (AMD EPYC, Intel Xeon).", "rev-vdW-DF2 single point, with a search for lower electronic states, 2 runs (105 to 118 atoms): 45 to 124 s each on 16 vCPUs (AMD EPYC).", "optB88-vdW single point, with a search for lower electronic states, 2 runs (105 to 118 atoms): 53 to 70 s each on 16 vCPUs (AMD EPYC).", "HSE06-D3(BJ) single point, with a search for lower electronic states (105 atoms): 22 s on one H200.", "ωB97M-V single point, with a search for lower electronic states (105 atoms): 43 s on one H200.", "rev-vdW-DF2 single points on 3 structures in the DFT code, with a search for lower electronic states (118 atoms): 263 s on 16 vCPUs (Intel Xeon).", "optB88-vdW single points on 3 structures in the DFT code, with a search for lower electronic states (118 atoms): 216 s on 16 vCPUs (AMD EPYC).", "HSE06-D3(BJ) single points on 3 structures in the DFT code, with a search for lower electronic states (118 atoms): 1,454 s on 16 vCPUs (AMD EPYC).", "ωB97M-V single points on 3 structures in the DFT code, with a search for lower electronic states (118 atoms): 4,799 s on 16 vCPUs (AMD EPYC).", "rev-vdW-DF2 single points on 4 structures in the DFT code, with a search for lower electronic states (118 atoms): 771 s on 16 vCPUs (Intel Xeon).", "optB88-vdW single points on 4 structures in the DFT code, with a search for lower electronic states (118 atoms): 364 s on 16 vCPUs (Intel Xeon).", "HSE06-D3(BJ) single points on 4 structures in the DFT code, with a search for lower electronic states (118 atoms): 5,094 s on 16 vCPUs (Intel Xeon).", "ωB97M-V single points on 4 structures in the DFT code, with a search for lower electronic states (118 atoms): 5,580 s on 16 vCPUs (AMD EPYC).", "r²SCAN+rVV10 force constants by finite differences in the DFT code, 8 runs (105 to 118 atoms): 85 to 4,903 s each on 16 vCPUs (AMD EPYC, Intel Xeon).", "r²SCAN+rVV10 force constants by finite differences in the DFT code, 2 runs (5 to 13 atoms): 189 to 1,206 s each on 8 vCPUs (Intel Xeon).", "HSE06-D3(BJ) single point, with a search for lower electronic states (118 atoms): 655 s on 16 vCPUs (AMD EPYC).", "ωB97M-V single point, with a search for lower electronic states (118 atoms): 5,308 s on 16 vCPUs (Intel Xeon)."]}